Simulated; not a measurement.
{"formula": "VFe4Au", "space_group": "F-43m", "property": "relaxed structure and formation energy", "method": {"name": "r²SCAN", "program": "our DFT code", "known_error": "On magnetic metals in our tests, it missed measured formation enthalpies by 0.08 eV per atom and volumes by 2% on average. Its competing phases and elements may have used any of our builds. Put on one zero, their energies agreed within 0.13 meV per atom in nine of ten, but about one magnetic run in fifty ended in another state."}, "notes": ["A learned potential took the relaxation's first steps, and DFT finished it. No distortion of lower symmetry was looked for, except any that an order of spins or orbitals brings, so the crystal may be unstable against one.", "The values with spin–orbit coupling rest on a further run, with no atom moved and the spins started along c. All the others leave it out. In our tests on six compounds, our DFT code and VASP differed by 0.01 eV per atom on average in the coupling's effect on the formation energy.", "The hull is built from a list of measured and predicted phases of these elements, in the same method. Most of those were relaxed by a learned potential and then loosely by DFT, which in a few left the potential's cell as it was.", "In our tests the cohesive energies of 22 transition metals missed by 0.4 eV per atom on average, and a compound carries its elements' errors in proportion.", "The states at the Fermi level are averaged over about 0.1 eV.", "The formation energy is relative to bcc V, ferromagnetic bcc Fe and fcc Au.", "Our list of phases has no other structure of this formula, so none was compared.", "r²SCAN puts the magnetic metals Cr, Fe and Co too low in energy beside many of their compounds, so one that has been made can seem unstable, most of all where that element is among its competing phases. In our tests, the formation energies of CoSb, Co₂P, Zr₂Co, HfCo₂, FeGe, FeSi and Cr₃Si lay about 0.1 to 0.2 eV per atom above measured ones, but those of Pt's alloys with Cr or Fe (CrPt₃, FePt, FePt₃ and Fe₃Pt) lay about as far below.", "r²SCAN can give a metal moments that are too large, or that the real one lacks, and can choose the wrong order."], "values": {"formation_energy_eV_per_atom": -0.018, "energy_above_hull_meV_per_atom": 79, "cohesive_energy_eV_per_atom": 4.48, "band_gap_eV": 0.0, "states_at_fermi_level_per_eV_per_atom": 0.68, "unenhanced_sommerfeld_coefficient_mJ_per_K2_per_mol_of_atoms": 1.59, "density_g_per_cm3": 9.88, "volume_Å3_per_atom": 13.2, "magnetic_order": "ferrimagnetic", "kind_of_order_is_decided_in_this_method": true, "net_moment_μB_per_formula_unit": 7.63, "formation_energy_with_spin_orbit_eV_per_atom": -0.029, "band_gap_with_spin_orbit_eV": 0.0, "states_at_fermi_level_with_spin_orbit_per_eV_per_atom": 0.65, "dimensions_of_bonding": 3, "is_polar": false, "nearest_neighbours_Å": {"Fe–Fe": 2.39, "V–Fe": 2.82, "Fe–Au": 2.83}, "neighbours": {"V": "12 Fe at 2.82 Å and 4 Au at 2.95 Å", "Fe": "6 Fe (3 at 2.39 and 3 at 2.43 Å), 3 V at 2.82 Å and 3 Au at 2.83 Å [icosahedron]", "Au": "12 Fe at 2.83 Å and 4 V at 2.95 Å"}, "lowest_mixture_of_other_formulas": [{"formula": "VFe7", "space_group": "I4/mmm", "share_of_atoms": 0.762, "formation_energy_eV_per_atom": -0.08, "structure_is_from": "our own calculations"}, {"formula": "VAu2", "space_group": "Immm", "share_of_atoms": 0.143, "formation_energy_eV_per_atom": -0.168, "structure_is_from": "the Materials Project"}, {"formula": "VAu3", "space_group": "P4/mmm", "share_of_atoms": 0.095, "formation_energy_eV_per_atom": -0.134, "structure_is_from": "Alexandria"}], "energy_above_that_mixture_meV_per_atom": 79}, "structure": {"cell": {"a": 6.817}, "sites": [["V", "4a", 0, 0, 0], ["Fe", "16e", 0.6259, 0.6259, 0.6259], ["Au", "4c", 0.25, 0.25, 0.25]], "relaxed_in": "r²SCAN", "before_relaxation": {"source": "a calculated one from the Alexandria database", "space_group": "F-43m", "cell": {"a": 6.745}, "sites": [["V", "4a", 0, 0, 0], ["Fe", "16e", 0.625, 0.625, 0.625], ["Au", "4c", 0.25, 0.25, 0.25]]}}, "run_times": {"relaxation_and_ground_state": ["The learned potential PET-OMat, first guess at the structure, which DFT may not use (6 atoms): 8 s on 4 vCPUs (AMD EPYC).", "Our DFT code, r²SCAN single point (6 atoms, 5×5×5 k-mesh, spin-polarised): 17 s on 4 vCPUs (Intel Xeon).", "Our DFT code, r²SCAN relaxation (6 atoms, 8×8×8 k-mesh, spin-polarised, 7 steps): 29 s on 4 vCPUs (Intel Xeon).", "Our DFT code, r²SCAN relaxation (6 atoms, 8×8×8 k-mesh, spin-polarised, 7 steps): 13 s on 16 vCPUs (AMD EPYC).", "Our DFT code, r²SCAN single point, 13 runs: from 9 s (6 atoms, 8×8×8 k-mesh, light settings) to 65 s (6 atoms, 1,152 k-points, spin-polarised) on 4 vCPUs (Intel Xeon), summing to 6.5 min.", "Our DFT code, r²SCAN single point (12 atoms, 256 k-points, spin-polarised, light settings): 29 s on 16 vCPUs (Intel Xeon).", "Our DFT code, r²SCAN single point with band energies (6 atoms, 10×10×10 k-mesh, bands at 108 k-points, spin-polarised): 34 s on 4 vCPUs (Intel Xeon).", "Our DFT code, r²SCAN single point with density of states (6 atoms, 6×6×6 k-mesh, 12×12×12 k-mesh for the density of states, spin-polarised): 20 s on 4 vCPUs (Intel Xeon).", "Our DFT code, r²SCAN+SOC single point with density of states (6 atoms, 6×6×6 k-mesh, 12×12×12 k-mesh for the density of states): 22 s on 16 vCPUs (Intel Xeon).", "Together these used 50 vCPU-minutes."]}}